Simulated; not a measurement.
{"formula": "Y6NiSi2S14", "space_group": "P3", "property": "relaxed structure and formation energy", "method": {"name": "r²SCAN", "program": "dft", "known_error": "On compounds other than oxides and halides in our tests, it missed measured formation enthalpies by 0.06 eV per atom and volumes by 1.6% on average. Its competing phases and elements may have used any of our builds. Put on one zero, their energies agreed within 0.13 meV per atom in nine of ten, but about one magnetic run in fifty ended in another state."}, "notes": ["A learned potential took the relaxation's first steps, and DFT finished it. No distortion of lower symmetry was looked for, except any that an order of spins or orbitals brings, so the crystal may be unstable against one.", "The hull is built from a list of measured and predicted phases of these elements, in the same method. Most of those were relaxed by a learned potential and then loosely by DFT, which in a few left the potential's cell as it was.", "In our tests the cohesive energies of 22 transition metals missed by 0.4 eV per atom on average, and a compound carries its elements' errors in proportion.", "A label such as Y1 counts that element's sites, in the structure's order.", "Our list of phases has no other structure of this formula, so none was compared.", "r²SCAN can choose the wrong magnetic order, or give one to a crystal that really has none."], "caution": "Some of these results are doubtful; see the notes after them.", "values": {"formation_energy_eV_per_atom": -1.829, "energy_above_hull_meV_per_atom": 0, "cohesive_energy_eV_per_atom": 5.31, "band_gap_eV": 1.66, "gap_is_direct": false, "least_direct_gap_eV": 2.07, "density_g_per_cm3": 3.85, "volume_Å3_per_atom": 20.59, "magnetic_order": "ferromagnetic", "kind_of_order_is_decided_in_this_method": false, "net_moment_μB_per_formula_unit": 2.0, "dimensions_of_bonding": 3, "is_polar": true, "nearest_neighbours_Å": {"Si–S": 2.1, "Ni–S": 2.49, "Y–S": 2.69}, "neighbours": {"Y1": "8 S at 2.69 to 3.11 Å", "Y2": "8 S at 2.72 to 3.28 Å and 1 Ni at 3.30 Å", "Ni": "6 S at 2.49 Å [NiS₆ octahedron, angles 86 to 94°]", "Si1 and Si2": "4 S at 2.10 to 2.13 Å [SiS₄ tetrahedron, angles 105 to 113°]", "S1, S2, S4 and S6": "1 Si at 2.10 to 2.13 Å and 3 Y at 2.79 to 2.98 Å", "S3": "1 Ni at 2.49 Å and 4 Y (2 at 2.72, 1 at 2.88 and 1 at 3.11 Å)", "S5": "1 Ni at 2.49 Å and 4 Y (3 at 2.69 to 2.75 and 1 at 3.28 Å)"}, "shortest_distances_of_other_pairs_Å": {"Y–Si": 3.55}, "lowest_mixture_of_other_formulas": [{"formula": "Y2S3", "space_group": "Ia-3", "share_of_atoms": 0.435, "formation_energy_eV_per_atom": -2.408, "structure_is_by_analogy": true}, {"formula": "Y4Si3S12", "space_group": "P2_1/c", "share_of_atoms": 0.413, "formation_energy_eV_per_atom": -1.633, "structure_is_by_analogy": true}, {"formula": "Ni2SiS4", "space_group": "Pnma", "share_of_atoms": 0.152, "formation_energy_eV_per_atom": -0.613, "structure_is_by_analogy": true}], "energy_above_that_mixture_meV_per_atom": -14}, "structure": {"cell": {"a": 9.803, "c": 5.69}, "sites": [["Y", "3d", 0.1309, 0.3555, 0], ["Y", "3d", 0.3572, 0.2266, 0.4992], ["Ni", "1a", 0, 0, 0.2883], ["Si", "1b", "1/3", "2/3", 0.41], ["Si", "1c", "2/3", "1/3", 0.9167], ["S", "1b", "1/3", "2/3", 0.7787], ["S", "1c", "2/3", "1/3", 0.285], ["S", "3d", 0.0898, 0.2456, 0.5212], ["S", "3d", 0.1052, 0.5818, 0.2625], ["S", "3d", 0.2426, 0.1508, 0.0491], ["S", "3d", 0.5222, 0.1053, 0.769]], "relaxed_in": "r²SCAN", "before_relaxation": {"source": "a guess, made by putting other elements into another crystal's structure, and relaxing or resizing it with learned potentials", "space_group": "P3", "cell": {"a": 9.813, "c": 5.656}, "sites": [["Y", "3d", 0.1303, 0.3556, 0], ["Y", "3d", 0.3572, 0.2266, 0.4964], ["Ni", "1a", 0, 0, 0.2821], ["Si", "1b", "1/3", "2/3", 0.4098], ["Si", "1c", "2/3", "1/3", 0.9142], ["S", "1b", "1/3", "2/3", 0.7794], ["S", "1c", "2/3", "1/3", 0.2835], ["S", "3d", 0.0896, 0.2458, 0.5136], ["S", "3d", 0.1057, 0.5824, 0.2623], ["S", "3d", 0.243, 0.1516, 0.0412], ["S", "3d", 0.5226, 0.1056, 0.7671]]}}, "notes_on_the_results": {"notes": ["Another state ties with parallel spins, which are shown by convention.", "Through its 8 S, each Y shares faces with 2 Y and 1 Ni, edges with 4 Y and 1 Si, and corners with 6 Y, 1 Ni and 2 Si. Through its 6 S, Ni shares faces with 6 Y, and corners with 6 Y. Through its 4 S, each Si shares edges with 3 Y, and corners with 6 Y.", "The formation energy is relative to hcp Y (ferromagnetic in r²SCAN, unlike the real metal; the moments lower that metal by about 40 meV per Y atom), ferromagnetic fcc Ni, diamond Si and orthorhombic S₈.", "The Y₂S₃ in the mixture lies 9 meV per atom below a measured form, which is in space group P2_1/m (COD 4030479).", "The relaxed crystal is itself among the listed phases, one built by analogy with a form of La₆NiSi₂S₁₄.", "The magnetic order is undecided, since the lowest states are too close to rank with confidence.", "The gap depends on the order: in r²SCAN and on the same k-points, another state, with opposed spins and no net moment, has a gap that is 0.06 eV wider.", "The band gap runs from the top of the valence bands at a point near k = (0, 0, 0.35) in the majority spin to the bottom of the conduction bands at L in the other. The least direct gap within one spin lies at a point near k = (0, 0, 0.14). Here k is in the reciprocal axes of the conventional cell.", "Without a U, the gap in r²SCAN of a compound with moments on an open d shell can be several times too narrow."]}, "run_times": {"relaxation_and_ground_state": ["The learned potential PET-OMat, first guess at the structure, which DFT may not use (23 atoms): 9 s on 4 vCPUs (Intel Xeon).", "r²SCAN single point, 3 runs (23 atoms): from 13 s (16 k-points, light settings) to 35 s (24 k-points, spin-polarised) on 4 vCPUs (AMD EPYC), summing to 71 s.", "r²SCAN single point, 5 runs (spin-polarised): from 16 s (46 atoms, 2×2×2 k-mesh, light settings) to 2.6 min (46 atoms, 56 k-points) on 16 vCPUs (AMD EPYC), summing to 4.3 min.", "r²SCAN relaxation (23 atoms, 24 k-points, spin-polarised, 7 steps): 29 s on 16 vCPUs (AMD EPYC).", "r²SCAN single point with band energies, 3 runs (23 atoms, 112 k-points, spin-polarised): from 41 s (bands at 33 k-points) to 81 s (bands at 34 k-points) on 16 vCPUs, summing to 3.0 min.", "Together these used 2.2 vCPU-hours."]}}